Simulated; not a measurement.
{"material": "CaSnO₃/La₀.₅Y₀.₅ScO₃ on CaSnO₃(001)", "family": "junctions of perovskite oxides", "design": {"substrate": "CaSnO3", "face": "001", "first": "CaSnO3", "second": "La0.5Y0.5ScO3"}, "junction": "CaSnO₃/La₀.₅Y₀.₅ScO₃ on CaSnO₃(001)", "structure": "perovskite", "substrate": "CaSnO₃", "face": "(001)", "method": {"program": "dft", "version": "0.2.0 for most permittivities and relaxations of superlattices", "settings": "PAW at 520 eV. Each layer is relaxed in r²SCAN as a strained bulk crystal. Its band edges are those of a dielectric-dependent hybrid, which is PBE0 with its share of exact exchange set once to the inverse of the layer's electronic permittivity in r²SCAN. r²SCAN adds the shifts from a finer k-mesh and from spin–orbit coupling. The potentials at the atoms of an r²SCAN superlattice line up the two layers, whose middles are held while the interfaces relax, and the barriers are the mean of its two interfaces'."}, "check_against_measurements": {"summary": "The barrier for holes was compared with five measured junctions (Schafranek et al., 2011; Treske et al., 2015; Baniecki et al., 2017; Kim et al., 2019; Hoffmann et al., 2026), which are too few for a verdict. Two of the five are photoemission values that their authors think 0.3 and 0.4 eV too small, and two more junctions were left out since laboratories disagree. Its mean error was 0.58 eV in a value, more than the measured values' mean size of 0.34 eV, and 0.43 eV in a change between two junctions, which beats predicting no change (0.73 eV) only through one of the five. Two barriers calculated as 1.1 eV were measured as 0.16 and 0.30 eV, and one calculated as −0.54 eV as 0.15 eV. HSE06, which hadn't been chosen beforehand, did better on the same five, with 0.37 eV in a value and 0.16 eV in a change. The barrier for electrons did worse than predicting no change, with a mean error of 1.2 eV on six junctions, whose values were derived from valence offsets and gaps, or from tunnelling fits that their authors call underestimates (Kim et al., 2017 and 2019; Cho et al., 2021). Alloys and the gaps are unchecked.", "properties": {"barrier for holes": {"bar": "missed, with too few cases, an error in a change of 0.43 eV, against a bar of 0.35 and 0.73 for predicting no change, and an error in a value of 0.58 eV, against a bar of 0.17", "least_change_taken_as_resolved": "0.75 eV"}}, "failed": {"barrier for electrons": "an error in a change of 0.83 eV, against a bar of 0.13 and 0.27 for predicting no change"}}, "warnings": "An alloy is one small ordered cell, the interfaces are undoped, and the atoms don't vibrate. Whether a layer could be grown, or would relax its strain, separate or take another structure, is untested. Each bulk layer keeps a centre of inversion, so a ferroelectric is calculated unpolarised. The superlattice's free planes can polarise. In five junctions with a titanate, barring their moves in the plane changed the r²SCAN line-up by up to 0.05 eV. Relaxed in the DFT code's r²SCAN, eleven alloys' lattice constants lay from 0.1% below to 0.8% above the interpolated ones, so an alloy's strains can be out by that much. Two B cations in equal amounts are in rock-salt order, whose gap may be far from a random alloy's. The layers share an AO plane at one interface and a BO₂ plane at the other, and the barriers are the mean of the two. Those planes leave no charge even where the cations' valences differ, so any electron gas is left out.", "definitions": "The barrier for electrons is the second layer's conduction edge less the first's, and that for holes is the first's valence edge less the second's. Of the four methods, the last is the result, and the only one that the check against measurements speaks of. The substrate only sets the lattice in the plane. Strain is positive under tension, against a lattice that in an alloy is interpolated linearly between calculated ones.", "barriers_from_the_first_layer_into_the_second_eV": {"r²SCAN": {"electrons": 1.887, "holes": -0.587}, "HSE06": {"electrons": 2.337, "holes": -0.659}, "dielectric-dependent hybrid": {"electrons": 2.234, "holes": -0.864}, "that hybrid with spin–orbit coupling": {"electrons": 2.235, "holes": -0.873}}, "calculated_alignment": "staggered (type II)", "layers": [{"material": "CaSnO₃", "is_an_ordered_model_of_an_alloy": false, "strains_along_the_cell_vectors_in_the_plane_percent": [0.0, 0.0], "principal_strains_in_the_plane_percent": [0.0, 0.0], "strain_along_the_growth_percent": -0.08, "mean_bonds_A": {"Sn–O": 2.063}, "mean_B_O_B_angles_degrees": {"in the plane": 147.4, "across the plane": 145.7}, "electronic_permittivity_r2scan": 3.93, "share_of_exact_exchange": 0.255, "orbitals_of_the_edges_r2scan": {"valence": {"O 2p": 0.989, "Ca 3p": 0.005}, "conduction": {"O 2s": 0.246, "O 2p": 0.224, "Sn 5s": 0.386, "Ca 3s": 0.007, "Ca 4s": 0.138}}, "gap_eV": {"r²SCAN": 3.287, "HSE06": 4.21, "dielectric-dependent hybrid": 4.982, "that hybrid with spin–orbit coupling": 4.986}, "structure_before_relaxing_A": {"symbols": ["O", "O", "O", "O", "O", "O", "O", "O", "O", "O", "O", "O", "Sn", "Sn", "Sn", "Sn", "Ca", "Ca", "Ca", "Ca"], "cell": [[5.593, 0.0, 0.0], [0.0, 5.593, 0.0], [0.0, 0.0, 7.909]], "positions": [[1.258425, 1.538075, -0.197742], [4.054925, 1.258425, 0.197742], [1.538075, 4.334575, -0.197742], [4.334575, 4.054925, 0.197742], [0.279625, 0.0, 1.97725], [2.516875, 2.7965, 1.97725], [1.258425, 1.538075, 4.152242], [4.054925, 1.258425, 3.756758], [1.538075, 4.334575, 4.152242], [4.334575, 4.054925, 3.756758], [-0.279625, 0.0, 5.93175], [3.076125, 2.7965, 5.93175], [0.0, 0.0, 0.0], [2.7965, 2.7965, 0.0], [0.0, 0.0, 3.9545], [2.7965, 2.7965, 3.9545], [2.7965, 0.0, 1.97725], [0.0, 2.7965, 1.97725], [2.7965, 0.0, 5.93175], [0.0, 2.7965, 5.93175]]}, "structure_after_relaxing_A": {"symbols": ["O", "O", "O", "O", "O", "O", "O", "O", "O", "O", "O", "O", "Sn", "Sn", "Sn", "Sn", "Ca", "Ca", "Ca", "Ca"], "cell": [[5.593, 0.0, 0.0], [0.0, 5.593, 0.0], [0.0, 0.0, 7.902447]], "positions": [[1.115917, 1.671458, 7.477641], [3.912417, 1.125042, 0.424807], [1.680583, 4.467958, 7.477641], [4.477083, 3.921542, 0.424807], [0.5728, 0.207609, 1.975612], [2.2237, 3.004109, 1.975612], [1.115917, 1.671458, 4.376031], [3.912417, 1.125042, 3.526417], [1.680583, 4.467958, 4.376031], [4.477083, 3.921542, 3.526417], [5.0202, -0.207609, 5.926836], [3.3693, 2.588891, 5.926836], [0.0, 0.0, 0.0], [2.7965, 2.7965, 0.0], [-0.0, 0.0, 3.951224], [2.7965, 2.7965, 3.951224], [2.860083, -0.270227, 1.975612], [-0.063583, 2.526273, 1.975612], [2.732917, 0.270227, 5.926836], [0.063583, 3.066727, 5.926836]]}}, {"material": "La₀.₅Y₀.₅ScO₃", "is_an_ordered_model_of_an_alloy": true, "strains_along_the_cell_vectors_in_the_plane_percent": [-1.06, -1.06], "principal_strains_in_the_plane_percent": [-1.06, -1.06], "strain_along_the_growth_percent": 1.24, "mean_bonds_A": {"Sc–O": 2.095}, "mean_B_O_B_angles_degrees": {"in the plane": 144.5, "across the plane": 143.5}, "electronic_permittivity_r2scan": 4.5, "share_of_exact_exchange": 0.222, "orbitals_of_the_edges_r2scan": {"valence": {"O 2p": 0.953, "La 5p": 0.012, "La 5d": 0.012, "Y 4d": 0.014}, "conduction": {"O 2p": 0.039, "Sc 3d": 0.686, "La 5d": 0.105, "La 4f": 0.149, "Y 4d": 0.02}}, "gap_eV": {"r²SCAN": 4.587, "HSE06": 5.889, "dielectric-dependent hybrid": 6.353, "that hybrid with spin–orbit coupling": 6.349}, "structure_before_relaxing_A": {"symbols": ["O", "O", "O", "O", "O", "O", "O", "O", "O", "O", "O", "O", "Sc", "Sc", "Sc", "Sc", "La", "Y", "La", "Y"], "cell": [[5.593, 0.0, 0.0], [0.0, 5.593, 0.0], [0.0, 0.0, 8.046351]], "positions": [[1.258425, 1.538075, -0.201147], [4.054925, 1.258425, 0.201147], [1.538075, 4.334575, -0.201147], [4.334575, 4.054925, 0.201147], [0.279666, 0.0, 2.011588], [2.516834, 2.7965, 2.011588], [1.258425, 1.538075, 4.224323], [4.054925, 1.258425, 3.822028], [1.538075, 4.334575, 4.224323], [4.334575, 4.054925, 3.822028], [-0.279666, 0.0, 6.034763], [3.076166, 2.7965, 6.034763], [0.0, 0.0, 0.0], [2.7965, 2.7965, 0.0], [0.0, 0.0, 4.023175], [2.7965, 2.7965, 4.023175], [2.7965, 0.0, 2.011588], [0.0, 2.7965, 2.011588], [2.7965, 0.0, 6.034763], [0.0, 2.7965, 6.034763]]}, "structure_after_relaxing_A": {"symbols": ["O", "O", "O", "O", "O", "O", "O", "O", "O", "O", "O", "O", "Sc", "Sc", "Sc", "Sc", "La", "Y", "La", "Y"], "cell": [[5.593, 0.0, 0.0], [0.0, 5.593, 0.0], [0.0, 0.0, 8.094293]], "positions": [[1.096376, 1.706751, 7.562499], [3.925728, 1.13082, 0.442895], [1.667272, 4.46218, 7.651398], [4.496624, 3.886249, 0.531794], [0.541424, 0.304251, 2.023573], [2.097524, 2.9437, 2.023573], [1.096376, 1.706751, 4.57894], [3.925728, 1.13082, 3.604252], [1.667272, 4.46218, 4.490041], [4.496624, 3.886249, 3.515352], [5.051576, -0.304251, 6.070719], [3.495476, 2.6493, 6.070719], [-0.0, 0.0, 0.0], [2.7965, 2.7965, 0.0], [-0.0, 0.0, 4.047146], [2.7965, 2.7965, 4.047146], [2.851497, -0.253859, 2.023573], [-0.100186, 2.515196, 2.023573], [2.741503, 0.253859, 6.070719], [0.100186, 3.077804, 6.070719]]}}], "superlattice": {"thicknesses_A": {"CaSnO₃": 21.7, "La₀.₅Y₀.₅ScO₃": 26.3}, "atoms_held": [1, 3, 6, 8, 11, 14, 17, 20, 23, 26, 29, 31, 34, 36, 39, 42, 45, 48, 51, 53, 56, 59, 63, 66, 70, 73, 76, 79, 82, 85, 89, 92, 95, 98, 102, 105, 108, 111, 115, 118], "structure_before_relaxing_A": {"symbols": ["O", "O", "O", "O", "O", "O", "O", "O", "O", "O", "O", "O", "O", "O", "O", "O", "O", "O", "O", "O", "O", "O", "O", "O", "O", "O", "O", "O", "O", "O", "O", "O", "O", "Sn", "Sn", "Sn", "Sn", "Sn", "Sn", "Sn", "Sn", "Sn", "Sn", "Sn", "Ca", "Ca", "Ca", "Ca", "Ca", "Ca", "Ca", "Ca", "Ca", "Ca", "Ca", "O", "O", "O", "O", "O", "O", "O", "O", "O", "O", "O", "O", "O", "O", "O", "O", "O", "O", "O", "O", "O", "O", "O", "O", "O", "O", "O", "O", "O", "O", "O", "O", "O", "O", "O", "O", "O", "O", "O", "Sc", "Sc", "Sc", "Sc", "Sc", "Sc", "Sc", "Sc", "Sc", "Sc", "Sc", "Sc", "Sc", "La", "La", "La", "Y", "Y", "Y", "La", "La", "La", "La", "Y", "Y", "Y"], "cell": [[5.593, 0.0, 0.0], [0.0, 5.593, 0.0], [0.0, 0.0, 48.038182]], "positions": [[1.115917, 1.671458, 47.613375], [1.115917, 1.671458, 7.477641], [1.115917, 1.671458, 15.380088], [3.912417, 1.125042, 8.327254], [3.912417, 1.125042, 16.229701], [1.680583, 4.467958, 47.613375], [1.680583, 4.467958, 7.477641], [1.680583, 4.467958, 15.380088], [4.477083, 3.921542, 8.327254], [4.477083, 3.921542, 16.229701], [0.5728, 0.207609, 1.975612], [0.5728, 0.207609, 9.878059], [0.5728, 0.207609, 17.780506], [2.2237, 3.004109, 1.975612], [2.2237, 3.004109, 9.878059], [2.2237, 3.004109, 17.780506], [1.115917, 1.671458, 4.376031], [1.115917, 1.671458, 12.278478], [1.115917, 1.671458, 20.180925], [3.912417, 1.125042, 3.526417], [3.912417, 1.125042, 11.428864], [3.912417, 1.125042, 19.331311], [1.680583, 4.467958, 4.376031], [1.680583, 4.467958, 12.278478], [1.680583, 4.467958, 20.180925], [4.477083, 3.921542, 3.526417], [4.477083, 3.921542, 11.428864], [4.477083, 3.921542, 19.331311], [5.0202, 5.385391, 5.926836], [5.0202, 5.385391, 13.829283], [3.3693, 2.588891, 5.926836], [3.3693, 2.588891, 13.829283], [3.3693, 2.588891, 21.73173], [-0.0, -0.0, -0.0], [-0.0, -0.0, 7.902447], [-0.0, -0.0, 15.804894], [2.7965, 2.7965, 7.902447], [2.7965, 2.7965, 15.804894], [-0.0, -0.0, 3.951224], [-0.0, -0.0, 11.853671], [-0.0, -0.0, 19.756118], [2.7965, 2.7965, 3.951224], [2.7965, 2.7965, 11.853671], [2.7965, 2.7965, 19.756118], [2.860083, 5.322773, 1.975612], [2.860083, 5.322773, 9.878059], [2.860083, 5.322773, 17.780506], [5.529417, 2.526273, 1.975612], [5.529417, 2.526273, 9.878059], [5.529417, 2.526273, 17.780506], [2.732917, 0.270227, 5.926836], [2.732917, 0.270227, 13.829283], [0.063583, 3.066727, 5.926836], [0.063583, 3.066727, 13.829283], [0.063583, 3.066727, 21.73173], [1.096376, 1.706751, 23.223509], [1.096376, 1.706751, 31.317802], [1.096376, 1.706751, 39.412095], [3.925728, 1.13082, 24.198198], [3.925728, 1.13082, 32.292491], [3.925728, 1.13082, 40.386784], [3.925728, 1.13082, 0.442895], [1.667272, 4.46218, 23.312408], [1.667272, 4.46218, 31.406701], [1.667272, 4.46218, 39.500994], [4.496624, 3.886249, 24.287097], [4.496624, 3.886249, 32.38139], [4.496624, 3.886249, 40.475683], [4.496624, 3.886249, 0.531794], [0.541424, 0.304251, 25.778876], [0.541424, 0.304251, 33.873169], [0.541424, 0.304251, 41.967462], [2.097524, 2.9437, 25.778876], [2.097524, 2.9437, 33.873169], [2.097524, 2.9437, 41.967462], [1.096376, 1.706751, 28.334243], [1.096376, 1.706751, 36.428536], [1.096376, 1.706751, 44.522829], [3.925728, 1.13082, 27.359555], [3.925728, 1.13082, 35.453848], [3.925728, 1.13082, 43.548141], [1.667272, 4.46218, 28.245344], [1.667272, 4.46218, 36.339637], [1.667272, 4.46218, 44.43393], [4.496624, 3.886249, 27.270655], [4.496624, 3.886249, 35.364948], [4.496624, 3.886249, 43.459241], [5.051576, 5.288749, 21.731729], [5.051576, 5.288749, 29.826022], [5.051576, 5.288749, 37.920315], [5.051576, 5.288749, 46.014608], [3.495476, 2.6493, 29.826022], [3.495476, 2.6493, 37.920315], [3.495476, 2.6493, 46.014608], [-0.0, -0.0, 23.755303], [-0.0, -0.0, 31.849596], [-0.0, -0.0, 39.943889], [2.7965, 2.7965, 23.755303], [2.7965, 2.7965, 31.849596], [2.7965, 2.7965, 39.943889], [2.7965, 2.7965, 0.0], [-0.0, -0.0, 27.802449], [-0.0, -0.0, 35.896742], [-0.0, -0.0, 43.991035], [2.7965, 2.7965, 27.802449], [2.7965, 2.7965, 35.896742], [2.7965, 2.7965, 43.991035], [2.851497, 5.339141, 25.778876], [2.851497, 5.339141, 33.873169], [2.851497, 5.339141, 41.967462], [5.492814, 2.515196, 25.778876], [5.492814, 2.515196, 33.873169], [5.492814, 2.515196, 41.967462], [2.741503, 0.253859, 21.731729], [2.741503, 0.253859, 29.826022], [2.741503, 0.253859, 37.920315], [2.741503, 0.253859, 46.014608], [0.100186, 3.077804, 29.826022], [0.100186, 3.077804, 37.920315], [0.100186, 3.077804, 46.014608]]}, "structure_after_relaxing_A": {"symbols": ["O", "O", "O", "O", "O", "O", "O", "O", "O", "O", "O", "O", "O", "O", "O", "O", "O", "O", "O", "O", "O", "O", "O", "O", "O", "O", "O", "O", "O", "O", "O", "O", "O", "Sn", "Sn", "Sn", "Sn", "Sn", "Sn", "Sn", "Sn", "Sn", "Sn", "Sn", "Ca", "Ca", "Ca", "Ca", "Ca", "Ca", "Ca", "Ca", "Ca", "Ca", "Ca", "O", "O", "O", "O", "O", "O", "O", "O", "O", "O", "O", "O", "O", "O", "O", "O", "O", "O", "O", "O", "O", "O", "O", "O", "O", "O", "O", "O", "O", "O", "O", "O", "O", "O", "O", "O", "O", "O", "O", "Sc", "Sc", "Sc", "Sc", "Sc", "Sc", "Sc", "Sc", "Sc", "Sc", "Sc", "Sc", "Sc", "La", "La", "La", "Y", "Y", "Y", "La", "La", "La", "La", "Y", "Y", "Y"], "cell": [[5.593, 0.0, 0.0], [0.0, 5.593, 0.0], [0.0, 0.0, 48.038182]], "positions": [[1.066038, 1.632886, 47.518171], [1.115917, 1.671458, 7.477641], [1.11551, 1.671792, 15.374041], [3.912417, 1.125042, 8.327254], [3.915223, 1.127304, 16.227712], [1.578393, 4.374301, 47.529091], [1.680583, 4.467958, 7.477641], [1.685261, 4.472908, 15.38688], [4.477083, 3.921542, 8.327254], [4.478473, 3.91977, 16.21231], [0.592738, 0.217459, 1.96947], [0.5728, 0.207609, 9.878059], [0.57333, 0.219882, 17.773397], [2.244231, 3.001228, 1.99844], [2.2237, 3.004109, 9.878059], [2.211463, 2.992311, 17.768502], [1.125, 1.670605, 4.392236], [1.115917, 1.671458, 12.278478], [1.116938, 1.664168, 20.204885], [3.934209, 1.134578, 3.518536], [3.912417, 1.125042, 11.428864], [3.895961, 1.1135, 19.3301], [1.68971, 4.479788, 4.388243], [1.680583, 4.467958, 12.278478], [1.66798, 4.462678, 20.132898], [4.489697, 3.932999, 3.519627], [4.477083, 3.921542, 11.428864], [4.44182, 3.946213, 19.253691], [5.019259, 5.385745, 5.930379], [5.0202, 5.385391, 13.829283], [3.374834, 2.591716, 5.926386], [3.3693, 2.588891, 13.829283], [3.3491, 2.684447, 21.710829], [-0.024992, -0.031813, 0.018317], [0.0, 0.0, 7.902447], [-0.000466, 0.001346, 15.798796], [2.7965, 2.7965, 7.902447], [2.795581, 2.794471, 15.79762], [0.011476, 0.007764, 3.957155], [0.0, 0.0, 11.853671], [-0.015754, -0.012629, 19.734846], [2.800825, 2.799776, 3.948935], [2.7965, 2.7965, 11.853671], [2.800976, 2.797784, 19.736248], [2.871691, 5.304772, 2.011978], [2.860083, 5.322773, 9.878059], [2.856048, 5.314497, 17.753951], [5.561637, 2.544057, 1.977293], [5.529417, 2.526273, 9.878059], [5.526072, 2.530148, 17.760535], [2.736134, 0.275184, 5.93286], [2.732917, 0.270227, 13.829283], [0.067405, 3.070939, 5.925648], [0.063583, 3.066727, 13.829283], [0.059142, 3.024894, 21.869806], [1.153294, 1.656956, 23.329075], [1.096376, 1.706751, 31.317802], [1.094965, 1.704381, 39.409809], [3.945369, 1.13253, 24.174412], [3.925728, 1.13082, 32.292491], [3.924801, 1.130464, 40.387808], [3.849481, 1.003546, 0.344003], [1.736346, 4.513369, 23.438937], [1.667272, 4.46218, 31.406701], [1.664816, 4.460763, 39.502051], [4.515238, 3.877417, 24.286398], [4.496624, 3.886249, 32.38139], [4.49188, 3.886992, 40.481545], [4.526403, 3.848781, 0.358731], [0.530194, 0.297221, 25.810155], [0.541424, 0.304251, 33.873169], [0.536803, 0.3032, 41.965044], [2.111063, 2.938226, 25.807714], [2.097524, 2.9437, 33.873169], [2.091402, 2.93416, 41.96305], [1.100323, 1.706401, 28.344295], [1.096376, 1.706751, 36.428536], [1.08183, 1.702162, 44.528044], [3.925859, 1.131967, 27.37345], [3.925728, 1.13082, 35.453848], [3.919184, 1.121548, 43.54551], [1.666275, 4.460799, 28.258868], [1.667272, 4.46218, 36.339637], [1.671598, 4.467496, 44.399768], [4.500936, 3.885632, 27.280694], [4.496624, 3.886249, 35.364948], [4.494663, 3.877617, 43.476818], [5.101241, 5.37347, 21.721388], [5.049004, 5.288868, 29.835843], [5.051576, 5.288749, 37.920315], [5.065191, 5.304925, 46.012395], [3.499623, 2.650961, 29.835583], [3.495476, 2.6493, 37.920315], [3.457899, 2.628074, 46.003821], [0.025047, -0.008334, 23.798101], [0.0, 0.0, 31.849596], [-0.002822, -7e-06, 39.94032], [2.776939, 2.796094, 23.799946], [2.7965, 2.7965, 31.849596], [2.793355, 2.793326, 39.942776], [2.821301, 2.766096, 0.03647], [-0.00127, 0.000873, 27.818398], [0.0, 0.0, 35.896742], [0.002604, -0.004389, 43.972295], [2.804747, 2.800362, 27.818289], [2.7965, 2.7965, 35.896742], [2.780902, 2.78469, 43.990816], [2.852082, 5.3473, 25.784629], [2.851497, 5.339141, 33.873169], [2.847162, 5.330685, 41.966178], [5.505536, 2.514503, 25.789741], [5.492814, 2.515196, 33.873169], [5.48496, 2.513963, 41.969391], [2.737896, 0.244414, 21.831229], [2.741823, 0.256452, 29.830178], [2.741503, 0.253859, 37.920315], [2.729045, 0.232901, 46.010029], [0.103856, 3.079806, 29.82903], [0.100186, 3.077804, 37.920315], [0.062962, 3.056491, 46.026842]]}}, "run_times": ["r²SCAN relaxation of a strained layer in the DFT code, 4 runs (20 atoms): 35 to 49 s each on 16 vCPUs (AMD EPYC, Intel Xeon).", "r²SCAN bands and permittivity of a strained layer in the DFT code, 2 runs (20 atoms): 66 to 80 s each on 16 vCPUs (AMD EPYC).", "r²SCAN, HSE06, dielectric-dependent hybrid and spin–orbit levels of a strained layer in the DFT code, 2 runs (20 atoms): 88 to 211 s each on 16 vCPUs (AMD EPYC).", "r²SCAN relaxation of the superlattice (120 atoms): 169 s on 16 vCPUs (AMD EPYC)."]}